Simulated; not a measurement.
{"formula": "Y4PdPt3", "space_group": "Pmm2", "property": "optical response and colour of a metal", "method": {"name": "r²SCAN", "program": "dft", "known_error": "In our tests on 21 metals, its reflectance near 633 nm missed the measured one by 4 percentage points in the median, but by 19 to 28 in copper, TiN and AuAl₂, and in an earlier test by 38 in VN."}, "notes": ["The spectrum is that of independent particles, without local fields or spin–orbit coupling. The free electrons' damping isn't calculated, but taken as 0.1 eV. The transitions between bands are smeared by 0.1 eV, and their lifetimes, which would smooth peaks and dips, are left out.", "A reflectance is a flat surface's at normal incidence, and the colour is that of its mirror reflection in daylight. They and ε are means over polarisations. The film is free-standing and has that mean ε, and the sunlight is AM1.5G. The sphere is far smaller than the wavelength, and a value for a range is a mean over photon energy. The dip is the lowest clear local minimum from 390 to 750 nm, and its place is only rough.", "The lowest plasmon is taken as the first energy at which ε₁ rises through zero with an ε₂ under 2, or under 5 if that zero is sharp. The strongest peak of energy loss can lie far higher. Over 8 eV ε₁ often grazes zero, so the plasmon can be many eV wide, and another zero could have counted. Its energy hasn't been tested against measurement."], "caution": "The crystal's structure or ground state is in some doubt; see the notes after the results.", "values": {"unscreened_plasma_energy_of_free_electrons_eV": 4.53, "least_unscreened_plasma_energy_over_polarisations_eV": 3.22, "polarisation_of_plasmon_and_onset": "along b", "lowest_plasmon_eV": 11.89, "interband_onset_eV": null, "reflectance_percent": {"450 nm": 48, "550 nm": 45, "633 nm": 46, "650 nm": 48}, "permittivity_at_633_nm": {"ε1": 0.25, "ε2": 12}, "dip_in_reflectance": {"wavelength_nm": 600, "reflectance_percent": 42}, "interband_ε2": {"0.5 eV": 29, "0.75 eV": 32, "1 eV": 22, "1.25 eV": 20, "1.5 eV": 16, "2 eV": 12, "3 eV": 11, "5 eV": 7.6}, "colour_CIELAB": {"L*": 73, "a*": -1, "b*": -3, "C*": 3}, "sunlight_absorbed_by_an_opaque_piece_percent": 44, "daylight_through_a_10_nm_film_percent": 31, "width_of_hyperbolic_range_eV": 0.0, "absorption_of_a_small_sphere_in_water_um2_per_um3": {"400 to 700 nm": 18, "700 to 1350 nm": 7.7}, "mean_interband_ε2_from_800_to_2500_nm": 24}, "structure": {"cell": {"a": 3.774, "b": 4.48, "c": 10.492}, "sites": [["Y", "1a", 0, 0, 0], ["Y", "1b", 0, 0.5, 0.2735], ["Y", "1c", 0.5, 0, 0.4951], ["Y", "1d", 0.5, 0.5, 0.7729], ["Pd", "1a", 0, 0, 0.7212], ["Pt", "1b", 0, 0.5, 0.5513], ["Pt", "1c", 0.5, 0, 0.2221], ["Pt", "1d", 0.5, 0.5, 0.0467]], "relaxed_in": "r²SCAN", "starting_structure": "a calculated one from the Alexandria database"}, "ground_state": {"method": "r²SCAN", "program": "dft", "energy_above_hull_meV_per_atom": 9, "magnetic_order": "none"}, "notes_on_the_results": {"notes": ["The free electrons' plasma energy is 4.53 eV (4.8 along a, 5.4 along b and 3.2 along c). The plasmon is given for light polarised along b, where the crystal conducts best. That polarisation's ε₁ first rises through zero at 1.60 eV, but with an ε₂ of 11 that is too damped to count as a plasmon. The lowest zero that is sharp, or has little loss, is the plasmon at 11.89 eV.", "Up to 8 eV, the mean ε₂ of the transitions between bands has a local peak of 15 at 2.4 eV. For light polarised along b, the ε₂ of the transitions between bands is already over 1 at 0.3 eV, the lowest energy that is looked at, so no onset is given. A clear window, in which it stays under 1 just above the plasmon, is looked for only where the plasmon lies under 5 eV.", "At 633 nm, by axis, ε is −2.2 + 11i along a, 2.4 + 12i along b and 0.54 + 13i along c. Depending on the polarisation, it reflects 48% along a, 42% along b and 46% along c, a contrast of 6 points.", "Between 0.5 and 5 eV, a small sphere of it in water absorbs with its most prominent peak at 1.99 eV, where its cross-section for each volume is 16 μm² per μm³ and ε is −1.1 + 11i for the polarisation that absorbs most. By 5 eV that cross-section has risen further, to 64. The sphere's plasmon needs ε₁ near −3.5 and a small ε₂.", "From 2.36 eV to 3.39 eV, ε₁ is negative for one polarisation and positive for another, and that is the widest of several such stretches. But to count as hyperbolic it has to be larger in size than ε₂ in both, and no such range is 0.05 eV wide. Within that stretch it comes nearest at 2.51 eV, where ε is −2.0 + 15i along a, 2.0 + 15i along b and 1.5 + 16i along c.", "The remaining notes are on the crystal's structure and ground state.", "The crystal lies 9 meV per atom above another structure of this formula, one from OQMD in space group Pm."]}, "run_times": {"this_property": ["r²SCAN single point with independent-particle optics (8 atoms, 336 k-points, 168-point k-mesh for the optics, 153 bands, k·p interpolation between the k-points): 2.2 min on 4 vCPUs (AMD EPYC)."]}}